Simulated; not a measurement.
{"formula": "SrTcMnP2", "space_group": "I-4m2", "property": "plasma frequency and Fermi velocity", "method": {"name": "r²SCAN", "program": "The DFT code and BoltzTraP2 26.3.1", "known_error": "In our tests on 28 metals, its plasma frequencies missed the measured ones by 13% in the median and were mostly too high, most of all in the magnets Fe and FeSn, at 1.7 and 2.6 times the measured."}, "notes": ["BoltzTraP2 interpolated the bands from 210 irreducible k-points. The sums over the Fermi surface are at 300 K, without spin–orbit coupling. The plasma frequency is Drude's, unscreened. All electrons are taken to have one mean free path λ, which isn't calculated. Correlations that make electrons heavier are left out.", "These are the figures of the magnetic order that is given, and can change much with that order.", "The remaining notes are on the crystal's structure and ground state.", "r²SCAN can give a metal moments that are too large, or that the real one lacks, and can choose the wrong order."], "values": {"plasma_frequency_eV": 3.34, "rms_fermi_velocity_1e5_m_per_s": 4.78, "resistivity_times_mean_free_path_1e-16_ohm_m2": 21.8, "lowest_plasma_frequency_eV": 1.86, "highest_plasma_frequency_eV": 3.87, "resistivity_times_mean_free_path_along_best_axis_1e-16_ohm_m2": 16.6, "resistivity_times_mean_free_path_along_worst_axis_1e-16_ohm_m2": 56.5, "spin_polarisation_of_current_percent": -12}, "structure": {"cell": {"a": 3.909, "c": 12.167}, "sites": [["Sr", "2a", 0, 0, 0], ["Tc", "2c", 0, 0.5, 0.25], ["Mn", "2d", 0, 0.5, 0.75], ["P", "4e", 0, 0, 0.3582]], "relaxed_in": "r²SCAN", "starting_structure": "a calculated one from the Alexandria database"}, "ground_state": {"method": "r²SCAN", "program": "dft", "energy_above_hull_meV_per_atom": 12, "magnetic_order": "ferromagnetic"}, "notes_on_the_results": {"notes": ["The plasma frequency is 3.87 eV in the ab plane and 1.86 along c, with a root mean square of 3.34.", "The resistivity times λ is 16.6 × 10⁻¹⁶ Ω m² in the ab plane and 56.5 along c, with a harmonic mean of 21.8.", "The mean plasma frequency is 2.21 eV for the majority spin and 2.50 eV for the minority spin, which add in squares. In these sums the two spins have 0.15 and 0.19 states per eV and atom, with root-mean-square velocities of 4.78 and 4.79 × 10⁵ m/s. With one relaxation time, the current's spin polarisation is 12%, in favour of the minority spin."]}, "run_times": {"this_property": ["r²SCAN single point with band energies (5 atoms, 1,024 k-points, bands at 87 k-points, spin-polarised): 50 s on 4 vCPUs (Intel Xeon).", "r²SCAN single point with band energies, 2 runs (5 atoms, 1,024 k-points, spin-polarised): 21 s (bands at 210 k-points) and 29 s (bands at 320 k-points) on 16 vCPUs (Intel Xeon).", "BoltzTraP2, band interpolation and Boltzmann transport, 2 runs (5 atoms, 6 bands): 5 s (87 irreducible k-points) and 5 s (210 irreducible k-points) on 4 vCPUs (AMD EPYC).", "Together these used 17 vCPU-minutes."]}}